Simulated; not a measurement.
{"formula": "Sm3Rh2", "space_group": "R-3", "property": "relaxed structure and formation energy", "method": {"name": "r²SCAN", "program": "our DFT code", "known_error": "On compounds of trivalent lanthanides with 4f in the core in our tests, it missed measured volumes by 1.5% and five formation enthalpies by 0.1 eV per atom on average. Its competing phases and elements may have used one too. Put on one zero, their energies agreed within 0.13 meV per atom in nine of ten, but about one magnetic run in fifty ended in another state."}, "notes": ["A learned potential took the relaxation's first steps, and DFT finished it. No distortion of lower symmetry was looked for, except any that an order of spins or orbitals brings, so the crystal may be unstable against one.", "The hull is built from a list of measured and predicted phases of these elements, in the same method. Most of those were relaxed by a learned potential and then loosely by DFT, which in a few left the potential's cell as it was.", "The states at the Fermi level are averaged over about 0.1 eV.", "A label such as Sm1 counts that element's sites, in the structure's order.", "Our list of phases has no other structure of this formula, so none was compared.", "Sm is calculated as trivalent, with its 4f electrons held in the core, so their moment and levels are left out. Its PAW file is pslibrary's, regenerated with an added f projector that was set by agreement with VASP."], "values": {"formation_energy_eV_per_atom": -0.708, "energy_above_hull_meV_per_atom": 5, "band_gap_eV": 0.0, "states_at_fermi_level_per_eV_per_atom": 0.6, "unenhanced_sommerfeld_coefficient_mJ_per_K2_per_mol_of_atoms": 1.42, "density_g_per_cm3": 8.94, "volume_Å3_per_atom": 24.41, "magnetic_order_without_4f_moments": "none", "dimensions_of_bonding": 3, "is_polar": false, "nearest_neighbours_Å": {"Sm–Rh": 2.85}, "neighbours": {"Sm1": "6 Rh at 3.01 Å and 8 Sm (2 at 3.37 and 6 at 3.45 Å)", "Sm2": "6 Rh (3 at 2.88 and 3 at 3.09 Å) and 4 Sm (1 at 3.37 and 3 at 3.54 Å)", "Sm3": "5 Rh at 2.85 to 3.27 Å and 8 Sm at 3.45 to 3.89 Å", "Rh": "8 Sm at 2.85 to 3.27 Å and 1 Rh at 2.96 Å"}, "lowest_mixture_of_other_formulas": [{"formula": "Sm5Rh3", "space_group": "P4/ncc", "share_of_atoms": 0.64, "formation_energy_eV_per_atom": -0.692, "structure_is_by_analogy": true}, {"formula": "Sm5Rh4", "space_group": "Pnma", "share_of_atoms": 0.36, "formation_energy_eV_per_atom": -0.751, "structure_is_from": "the Materials Project"}], "energy_above_that_mixture_meV_per_atom": 5}, "measured": ["Measured at an unlisted temperature: a = 8.701 Å and c = 16.526 Å (Acta Crystallographica B 33, 2414, 1977; COD 2106469). The relaxed volume is 1.4% larger. In the measured cell, the relaxed fractional coordinates put every atom within 0.05 Å of its measured place.", "Measured: volume 24.08 Å³/atom (diffraction)."], "structure": {"cell": {"a": 8.74, "c": 16.604}, "sites": [["Sm", "3a", 0, 0, 0], ["Sm", "6c", 0, 0, 0.2031], ["Sm", "18f", 0.0153, 0.2611, 0.5939], ["Rh", "18f", 0.0201, 0.6149, 0.5694]], "relaxed_in": "r²SCAN", "before_relaxation": {"source": "a measured one from the Crystallography Open Database", "space_group": "R-3", "cell": {"a": 8.701, "c": 16.526}, "sites": [["Sm", "3a", 0, 0, 0], ["Sm", "6c", 0, 0, 0.2038], ["Sm", "18f", 0.0139, 0.2556, 0.5924], ["Rh", "18f", 0.0198, 0.6138, 0.5695]]}}, "notes_on_the_results": {"notes": ["The formation energy is relative to rhombohedral Sm (with weak antiferromagnetic 5d moments in r²SCAN; another order or stacking of that metal may lie slightly lower) and fcc Rh.", "The relaxed crystal is itself among the listed phases, one from the Materials Project, and the Materials Project or the COD lists a sample in its space group.", "Formation energies here have false steps from one lanthanide to the next. The energy above the hull mostly cancels these steps. These calculations overstate the lanthanides' contraction.", "No lower state came from starting with parallel or opposed spins.", "In r²SCAN the crystal came out without moments, but a metal with much Sm can have a lower state with weak 5d moments, as the element has. Its formation energy, and any height above the hull, would then be slightly too high."]}, "run_times": {"relaxation_and_ground_state": ["Our DFT code, r²SCAN single point, 3 runs (15 atoms): from 13 s (80 k-points, light settings) to 30 s (3×3×3 k-mesh, spin-polarised) on 4 vCPUs (AMD EPYC), summing to 60 s.", "Our DFT code, r²SCAN single point, 9 runs: from 11 s (15 atoms, 80 k-points, spin-polarised, light settings) to 2.3 min (30 atoms, 4×4×4 k-mesh, spin-polarised, light settings) on 16 vCPUs (AMD EPYC), summing to 5.8 min.", "Our DFT code, r²SCAN relaxation (15 atoms, 5×5×5 k-mesh, 5 steps): 15 s on 16 vCPUs (AMD EPYC).", "Our DFT code, r²SCAN single point with band energies (15 atoms, 162 k-points, bands at 112 k-points): 21 s on 16 vCPUs (AMD EPYC).", "Together these used 1.8 vCPU-hours."]}}